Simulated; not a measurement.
{"formula": "LaGaBi2", "space_group": "P6/mmm", "property": "pair of antisites", "of": {"defect": "Bi and Ga on each other's sites", "charge": 0}, "method": {"name": "r²SCAN+rVV10 supercell, relaxed in a fixed cell", "program": "dft", "known_error": "It wasn't checked against measurement; in our tests larger cells changed it by up to 0.52 eV, and may change it by more where the two atoms aren't neighbours or leave their sites."}, "notes": ["Two nearby atoms of unlike elements, from among Bi, Ga and La, were exchanged in a supercell of 72 atoms that repeats every 13.1 Å, and all atoms were relaxed in the fixed cell.", "An element's sites are numbered in the order in which the structure lists them.", "The values leave out spin–orbit coupling."], "values": {"energy_to_exchange_two_nearby_atoms_eV": 1.08}, "structure": {"cell": {"a": 13.621, "c": 4.364}, "sites": [["La", "6l", 0.2257, 0.4514, 0], ["Ga", "6j", 0.1813, 0, 0], ["Bi", "1b", 0, 0, 0.5], ["Bi", "2d", "1/3", "2/3", 0.5], ["Bi", "3f", 0.5, 0, 0], ["Bi", "6k", 0.3243, 0, 0.5]], "relaxed_in": "r²SCAN+rVV10", "starting_structure": "a measured one from the Crystallography Open Database"}, "ground_state": {"method": "r²SCAN+rVV10", "program": "dft", "energy_above_hull_meV_per_atom": 0, "magnetic_order": "none"}, "notes_on_the_results": {"notes": ["The cheapest pair is Bi1–Ga (3.29 Å), whose exchange takes 1.08 eV.", "The mean distance to the atoms that were nearest to each site goes from 3.29 to 3.30 Å with Ga on Bi1's site (11 Ga and 1 Bi, which end at 2.85 to 3.98 Å) and from 2.47 to 2.69 Å with Bi on Ga's site (2 Ga). Those atoms are each site's nearest before the swap, and needn't be so afterwards. The distances that shorten by 0.4 Å or more, to under 3.6 Å, are 2 Ga–Ga from 3.29 to 2.85 Å. One Bi atom moves by 0.7 Å.", "The final run's finer k-points lowered the swap's energy by 0.19 eV, which is included. A learned potential (PET-OMat) finds that Bi1–Ga (3.29 Å) goes back, so DFT started that pair from the undistorted crystal. Also relaxed: Bi4–Ga (2.93 Å), 0.22 eV higher; Bi1–Ga (7.00 Å), 0.22 eV higher; Bi3–Ga (4.34 Å), 0.39 eV higher; Bi1–La (5.75 Å), 0.99 eV higher. Part of that comparison is only on the relaxation's coarser k-points. Further pairs were relaxed only with that potential, which puts Bi4–La (3.45 Å), Ga–La (3.42 Å), Bi3–La (3.45 Å) and 2 more higher, though it can misrank them."]}, "run_times": {"this_property": ["The learned potential PET-OMat, relaxations of a supercell with an antisite pair, 2 runs (72 atoms): 28 s (1 defect position) and 65 s (9 defect positions) on 16 vCPUs (AMD EPYC).", "r²SCAN+rVV10 relaxation in a fixed cell, 7 runs (72 atoms, 2×2×2 k-mesh): from 47 s (4 steps) to 2.1 min (10 steps) on 16 vCPUs, summing to 9.1 min.", "r²SCAN+rVV10 single point, 2 runs (24 atoms): 32 s (24 k-points) and 62 s (375 k-points) on 4 vCPUs.", "r²SCAN+rVV10 single point, 3 runs (72 atoms, 5×5×5 k-mesh): 6.0 to 8.6 min each on 16 vCPUs (AMD EPYC), summing to 23 min.", "Together these used 9.1 vCPU-hours.", "Its runs, timed or not, include those on the perfect crystal."]}}